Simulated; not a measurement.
{"formula": "VFeCo2", "space_group": "R-3m", "property": "plasma frequency and Fermi velocity", "method": {"name": "r²SCAN", "program": "The DFT code and BoltzTraP2 26.3.1", "known_error": "In our tests on 28 metals, its plasma frequencies missed the measured ones by 13% in the median and were mostly too high, most of all in the magnets Fe and FeSn, at 1.7 and 2.6 times the measured."}, "notes": ["BoltzTraP2 interpolated the bands from 512 irreducible k-points. The sums over the Fermi surface are at 300 K, without spin–orbit coupling. The plasma frequency is Drude's, unscreened. All electrons are taken to have one mean free path λ, which isn't calculated. Correlations that make electrons heavier are left out.", "These are the figures of the magnetic order that is given, and can change much with that order.", "The remaining notes are on the crystal's structure and ground state.", "r²SCAN puts the magnetic metals Cr, Fe and Co too low in energy beside many of their compounds, so one that has been made can seem unstable, most of all where that element is among its competing phases.", "r²SCAN can give a metal moments that are too large, or that the real one lacks, and can choose the wrong order."], "values": {"plasma_frequency_eV": 3.02, "rms_fermi_velocity_1e5_m_per_s": 2.26, "resistivity_times_mean_free_path_1e-16_ohm_m2": 15.1, "lowest_plasma_frequency_eV": 3.02, "highest_plasma_frequency_eV": 3.04, "resistivity_times_mean_free_path_along_best_axis_1e-16_ohm_m2": 14.3, "resistivity_times_mean_free_path_along_worst_axis_1e-16_ohm_m2": 15.6, "spin_polarisation_of_current_percent": 6}, "structure": {"cell": {"a": 5.016, "c": 18.681}, "sites": [["V", "3a", 0, 0, 0], ["V", "6c", 0, 0, 0.2149], ["Fe", "9e", 0.5, 0, 0], ["Co", "18h", 0.1637, 0.8363, 0.5555]], "relaxed_in": "r²SCAN", "starting_structure": "a guess, made by putting other elements into another crystal's structure, and relaxing or resizing it with learned potentials"}, "ground_state": {"method": "r²SCAN", "program": "dft", "energy_above_hull_meV_per_atom": 176, "magnetic_order": "ferrimagnetic"}, "notes_on_the_results": {"notes": ["The plasma frequency is 3.02 eV in the ab plane and 3.04 along c, with a root mean square of 3.02.", "The resistivity times λ is 15.6 × 10⁻¹⁶ Ω m² in the ab plane and 14.3 along c, with a harmonic mean of 15.1.", "The mean plasma frequency is 2.20 eV for the majority spin and 2.07 eV for the minority spin, which add in squares. In these sums the two spins have 0.12 and 0.66 states per eV and atom, with root-mean-square velocities of 4.24 and 1.68 × 10⁵ m/s. With one relaxation time, the current's spin polarisation is 6%, in favour of the majority spin."]}, "run_times": {"this_property": ["r²SCAN single point with band energies, 6 runs (12 atoms, 700 k-points, spin-polarised): from 32 s (bands at 72 k-points) to 1.7 min (bands at 320 k-points) on 16 vCPUs (Intel Xeon), summing to 5.5 min.", "BoltzTraP2, band interpolation and Boltzmann transport, 3 runs (12 atoms, 17 bands): from 7 s (72 irreducible k-points) to 9 s (512 irreducible k-points) on 4 vCPUs (Intel Xeon), summing to 23 s.", "Together these used 90 vCPU-minutes."]}}